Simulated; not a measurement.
{"material": "amorphous Hf₅₃Al₃₄Sr₁₃ oxynitride with 46% N", "family": "amorphous high-κ oxides", "design": {"base": "Hf", "second": "Al", "second_percent": 34, "third": "Sr", "third_percent": 13, "fourth": null, "fourth_percent": 0, "nitrogen": 46}, "nominal_atomic_percent": {"Al": 14.27, "Hf": 22.25, "N": 26.69, "O": 31.33, "Sr": 5.46}, "method": "One cell of this glass, which learned potentials quenched from the melt and DFT then relaxed. One cell's values scatter about the glass's. Springs kept the hot anions from pairing. So fast a quench leaves more disorder than a real glass has, and the composition may really crystallise or unmix. VASP then calculated the cells in r²SCAN+rVV10 at one k-point, without spin. A learned potential proposes how the ions follow a strain or a field, and directions in which it slides are pinned. That can leave one cell's modulus a fifth too high. The moduli are Voigt's averages, an upper bound. Neighbours are counted within 1.32 times the cation's usual distance to its three nearest anions, and their means are over the cations. The mean bond length averages each kind of bond's median. The formation energy is from the elements' crystals and molecules, with no correction. The electrons' responses are plain r²SCAN's. The spectrum is of independent electrons on a finer mesh, with the empty bands raised by HSE06's shift. Tauc's line is fitted where α is 30,000 to 200,000 per cm, and no gap is given where it ends well below the cells' lowest transitions. The index is at 633 nm, from ε∞ in a finite field, with that spectrum's dispersion.", "check_against_measurements": {"summary": "Against measurements on dense films and bulk glasses of oxides and oxynitrides, this method's mean error, and its root-mean-square error in a change, were: density 1% low and 5% (45 cases); Young's modulus 18% low and 21% (29 cases); index 1% high and 3% (34 cases); dielectric constant κ 3% low and 37% (76 cases); Tauc gap 13% low and 23% (31 cases, and 1 with no value). Over amorphous materials of all sorts, they were 1% high and 2% for 50 bond lengths, and 1% high and 13% for 53 coordination numbers. No formation energy or thermal conductivity was compared.", "properties": {"density": {"bar": "met", "least_change_taken_as_resolved": "12%"}, "Young's modulus": {"bar": "missed, with an error in a change of 21% (23% among films), against a bar of 11% and 64% for predicting no change", "least_change_taken_as_resolved": "26%"}, "refractive index": {"bar": "missed, with an error in a change of 4.1% among films, against a bar of 3.5% and 19% for predicting no change", "least_change_taken_as_resolved": "7%"}, "dielectric constant κ": {"bar": "missed, with an error in a change of 37% (45% among films), against a bar of 15% and 90% for predicting no change", "least_change_taken_as_resolved": "57%"}, "Tauc gap": {"bar": "missed, with an error in a change of 23%, against a bar of 9% and 39% for predicting no change", "least_change_taken_as_resolved": "26%"}, "mean bond length": {"bar": "missed, with an error in a change of 2.7% among films, against a bar of 2% and 22% for predicting no change", "least_change_taken_as_resolved": "4%"}, "mean coordination number": {"bar": "missed, with an error in a change of 13% (15% among films), against a bar of 10% and 69% for predicting no change", "least_change_taken_as_resolved": "17%"}}}, "atoms_in_the_cell": {"Al": 14, "Hf": 22, "N": 26, "O": 31, "Sr": 5}, "density_g_per_cm3": 7.207, "youngs_modulus_gpa": 134.796, "mean_coordination": 5.22, "mean_bond_length_angstrom": 2.124, "formation_energy_ev_per_atom": -2.553, "static_dielectric_constant": 17.102, "refractive_index": 2.215, "tauc_gap_ev": 3.326, "bulk_modulus_gpa": 116.097, "shear_modulus_gpa": 51.587, "electronic_dielectric_constant": 4.65, "hse06_gap_between_levels_at_gamma_ev": 3.47, "failures": [], "structure_from_the_learned_potential": {"cubic_cell_side_angstrom": 10.912, "positions_angstrom": {"Al": [[4.518, 9.244, 8.731], [4.645, 6.237, 3.578], [9.591, 2.514, 10.118], [3.758, 1.514, 1.208], [5.555, 9.402, 3.515], [9.457, 10.342, 10.072], [10.885, 10.045, 7.713], [0.956, 7.181, 6.627], [8.143, 9.731, 1.785], [2.417, 7.206, 9.458], [9.805, 3.722, 2.185], [8.338, 9.59, 6.653], [5.405, 6.298, 8.989], [4.179, 1.509, 8.779]], "Hf": [[1.938, 5.298, 2.281], [1.479, 2.823, 10.623], [10.531, 7.96, 0.69], [4.906, 2.971, 3.541], [3.301, 9.821, 6.223], [6.841, 4.003, 8.154], [7.832, 8.1, 9.158], [0.061, 0.646, 1.751], [7.609, 4.008, 4.641], [10.695, 4.802, 5.034], [5.587, 1.128, 6.307], [0.951, 1.927, 7.355], [4.774, 7.871, 0.549], [2.244, 2.214, 4.469], [2.202, 10.609, 10.241], [7.313, 6.525, 2.885], [10.185, 7.679, 3.917], [0.526, 10.445, 4.856], [7.675, 5.414, 10.799], [4.565, 4.769, 0.628], [8.288, 6.267, 6.713], [5.363, 7.312, 6.124]], "N": [[8.791, 6.042, 4.443], [6.001, 4.868, 3.588], [0.774, 6.58, 4.87], [10.499, 2.677, 0.809], [5.686, 5.613, 7.255], [3.645, 6.476, 2.0], [3.16, 8.82, 10.102], [2.379, 4.362, 0.549], [5.924, 7.627, 3.939], [4.288, 10.887, 7.735], [0.558, 1.143, 3.652], [4.001, 8.217, 7.271], [4.09, 2.392, 5.426], [1.913, 1.176, 0.801], [4.173, 0.728, 10.455], [5.871, 4.684, 9.944], [9.317, 9.475, 8.392], [8.221, 4.145, 6.545], [5.819, 8.155, 9.579], [6.255, 6.453, 1.05], [0.134, 9.923, 0.181], [1.032, 3.39, 5.938], [5.014, 2.929, 1.392], [7.916, 6.062, 8.749], [7.324, 8.093, 6.94], [5.714, 2.308, 8.05]], "O": [[0.247, 4.421, 3.095], [7.39, 0.099, 6.281], [2.583, 2.447, 8.655], [9.094, 7.017, 10.628], [8.608, 4.902, 1.635], [9.122, 3.143, 3.731], [2.967, 4.009, 3.5], [0.032, 9.461, 3.037], [0.937, 7.074, 10.424], [2.018, 0.696, 6.005], [2.218, 9.447, 4.566], [0.028, 2.945, 9.018], [9.588, 9.219, 5.278], [3.866, 6.282, 9.976], [1.054, 0.157, 8.678], [10.255, 6.39, 6.963], [6.589, 2.224, 4.554], [3.588, 1.356, 2.983], [8.87, 1.012, 9.832], [4.66, 9.278, 1.947], [1.06, 8.958, 6.86], [3.872, 6.304, 5.127], [6.982, 10.204, 2.968], [4.896, 10.164, 5.018], [10.486, 0.491, 6.579], [8.125, 9.474, 0.016], [0.508, 6.984, 2.2], [8.778, 8.07, 2.286], [8.274, 3.607, 9.853], [1.827, 6.412, 7.965], [9.003, 0.354, 1.833]], "Sr": [[2.338, 8.74, 2.46], [6.609, 1.606, 10.717], [8.52, 0.79, 4.252], [3.379, 4.539, 6.721], [10.586, 5.479, 9.099]]}}, "structure_relaxed_by_dft": {"cubic_cell_side_angstrom": 10.889, "positions_angstrom": {"Al": [[4.499, 9.235, 8.728], [4.639, 6.24, 3.581], [9.558, 2.513, 10.081], [3.756, 1.504, 1.208], [5.559, 9.385, 3.529], [9.476, 10.316, 10.019], [10.85, 10.0, 7.639], [0.973, 7.126, 6.573], [8.145, 9.724, 1.792], [2.413, 7.216, 9.423], [9.796, 3.72, 2.192], [8.317, 9.553, 6.631], [5.353, 6.299, 8.962], [4.185, 1.496, 8.791]], "Hf": [[1.932, 5.321, 2.317], [1.471, 2.843, 10.607], [10.502, 7.966, 0.692], [4.893, 2.967, 3.533], [3.256, 9.789, 6.217], [6.819, 3.979, 8.153], [7.814, 8.073, 9.15], [0.061, 0.654, 1.732], [7.581, 3.995, 4.629], [10.642, 4.751, 5.052], [5.565, 1.113, 6.301], [0.917, 1.907, 7.351], [4.769, 7.868, 0.563], [2.231, 2.204, 4.449], [2.196, 10.607, 10.174], [7.31, 6.523, 2.878], [10.176, 7.645, 3.901], [0.525, 10.416, 4.821], [7.666, 5.387, 10.78], [4.55, 4.785, 0.632], [8.271, 6.247, 6.709], [5.345, 7.335, 6.127]], "N": [[8.767, 6.029, 4.43], [5.975, 4.861, 3.577], [0.782, 6.534, 4.824], [10.467, 2.691, 0.795], [5.689, 5.623, 7.235], [3.651, 6.489, 1.998], [3.151, 8.819, 10.11], [2.371, 4.366, 0.577], [5.926, 7.613, 3.949], [4.245, 10.864, 7.732], [0.535, 1.157, 3.64], [3.948, 8.191, 7.293], [4.087, 2.364, 5.419], [1.913, 1.181, 0.787], [4.202, 0.707, 10.458], [5.844, 4.707, 9.905], [9.302, 9.425, 8.356], [8.2, 4.127, 6.532], [5.802, 8.137, 9.545], [6.262, 6.466, 1.038], [0.164, 9.928, 0.156], [1.037, 3.37, 5.934], [4.987, 2.932, 1.386], [7.967, 6.038, 8.741], [7.301, 8.068, 6.942], [5.703, 2.287, 8.043]], "O": [[0.255, 4.417, 3.096], [7.372, 0.089, 6.265], [2.554, 2.379, 8.699], [9.074, 6.984, 10.644], [8.569, 4.884, 1.664], [9.138, 3.154, 3.764], [2.968, 4.009, 3.518], [0.018, 9.461, 2.989], [0.931, 7.099, 10.392], [1.991, 0.685, 5.978], [2.229, 9.438, 4.509], [0.01, 2.958, 8.985], [9.572, 9.183, 5.26], [3.84, 6.289, 9.97], [1.032, 0.116, 8.611], [10.263, 6.282, 6.898], [6.571, 2.217, 4.535], [3.565, 1.355, 2.977], [8.873, 0.998, 9.78], [4.666, 9.275, 1.962], [1.062, 8.917, 6.796], [3.86, 6.323, 5.121], [6.983, 10.191, 2.975], [4.888, 10.099, 5.044], [10.436, 0.487, 6.536], [8.163, 9.444, 0.019], [0.508, 6.972, 2.182], [8.753, 8.059, 2.298], [8.209, 3.568, 9.854], [1.814, 6.389, 7.948], [8.963, 0.398, 1.808]], "Sr": [[2.333, 8.79, 2.38], [6.623, 1.526, 10.756], [8.515, 0.801, 4.262], [3.378, 4.543, 6.681], [10.581, 5.488, 9.084]]}}, "run_times": ["melt and quench on the learned potential PET-MAD-S 1.6 (with VASP's single points, to correct its pressure), 6 runs (97 to 98 atoms): 6,287 to 7,925 s each on 4 vCPUs (AMD EPYC).", "r²SCAN+rVV10 relaxation in VASP, 6 runs (97 to 98 atoms): 258 to 473 s each on 16 vCPUs (AMD EPYC, Intel Xeon).", "r²SCAN response to a field in VASP, 4 runs (97 to 98 atoms): 763 to 1,381 s each on 16 vCPUs (AMD EPYC).", "r²SCAN+rVV10 force constants in VASP, 4 runs (97 to 98 atoms): 542 to 1,063 s each on 16 vCPUs (AMD EPYC, Intel Xeon).", "r²SCAN+rVV10 elastic constants in VASP, 6 runs (97 to 98 atoms): 796 to 1,650 s each on 16 vCPUs (AMD EPYC, Intel Xeon).", "HSE06 levels in VASP, 4 runs (97 to 98 atoms): 95 to 264 s each on 16 vCPUs (AMD EPYC, Intel Xeon).", "r²SCAN optical spectrum in VASP, 4 runs (97 to 98 atoms): 321 to 534 s each on 16 vCPUs (AMD EPYC)."]}